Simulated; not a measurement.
{"formula": "Mg2Pb", "space_group": "Fm-3m", "property": "the elastic constants, and the bulk, shear and Young's moduli", "method": {"name": "small strains, starting from the crystal as relaxed in revPBE", "program": "our DFT code", "run_in": "revPBE", "as_run": ["Our DFT code strained the relaxed crystal, in revPBE."], "in_general": "The cell is strained slightly along each independent direction, its atoms are relaxed, and the elastic constants are read from the stresses, in the ground state's own method and magnetic order. The moduli are Hill's means for a dense polycrystal at 0 K. They say how a perfect crystal gives at first, and nothing of when it yields or breaks. Our DFT code, VASP or ABINIT gives the forces and stresses, and our own scripts fit the constants to them. Outside our DFT code they also relax the atoms, and they correct VASP's stress for its cutoff."}, "notes": ["Our DFT code strained the relaxed crystal, in revPBE."], "values": {"bulk_modulus_in_GPa": 33, "shear_modulus_in_GPa": 22, "Young's_modulus_in_GPa": 54}, "structure": {"cell": {"a": 6.981}, "sites": [["Mg", "8c", 0.25, 0.25, 0.25], ["Pb", "4a", 0, 0, 0]], "relaxed_in": "revPBE", "starting_structure": "a measured one from the Crystallography Open Database"}, "notes_on_the_results": {"notes": ["Elastic constants in GPa (atoms relaxed under strains of about 2%): C₁₁ = 56.8, C₁₂ = 20.8, C₄₄ = 24.8.", "A polycrystal, by Hill's mean: bulk modulus 32.8 GPa, shear modulus 21.8 GPa, Young's modulus 53.5 GPa, Poisson's ratio 0.23."]}, "run_times": {"this_calculation": ["Our DFT code, revPBE relaxation in a fixed cell for the elastic constants, 2 runs (3 atoms, 15×15×15 k-mesh, 3 steps): 10 to 30 s each on 16 vCPUs (Intel Xeon)."]}}